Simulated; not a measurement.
{"step": "Ru(acac)* → Ru(CH3C(O)CHC(CH2)O)* + H*", "abbreviations": {"acac": "acetylacetonate, C5H7O2"}, "face": "Ru(10-11)", "about": "Part of a network of reactions for the thermal atomic layer deposition of Ru on itself. The slab was cut from the crystal at rev-vdW-DF2's lattice (a = 2.711, c = 4.276 Å), and is 6.5 Å thick, with its lowest 50% of atoms held. In rev-vdW-DF2 its surface energy is 10% above that of the lowest face that was tried, (0001). In rev-vdW-DF2's tests of this slab with Cl, CO and an adatom, a finer k-mesh than the energies' moved an energy of adsorption by up to 0.02 eV (1.0%), a wider cell (where the site was the same) by 0.008 eV (0.4%), and more held layers by 0.09 eV (4.8%), where the percentages are of those energies' mean size.", "method": "Plane-wave PAW DFT in our DFT code. rev-vdW-DF2 made the structures and vibrations, from starts that learned potentials proposed, and r²SCAN+rVV10, optB88-vdW and RPBE are single points on those structures. optB88-vdW is close kin to rev-vdW-DF2, so their agreement shows little, and RPBE has no dispersion, so it binds large fragments too weakly. A star marks what is adsorbed. Each fragment is alone in its cell on a clean face, where a film that grows is crowded and rough. Energies are electronic, with no zero-point energy unless they say so. The slab is Ru96, with its lowest 48 atoms held, in a cell of 1.59 nm² by 25 Å, with a dipole correction. Its k-mesh is 2×2 shifted for structures and 2×2 shifted for energies, which are extrapolated from a Gaussian smearing of 0.2 eV. Each energy had a search for lower electronic states. rev-vdW-DF2's also tested for a magnet, and the other methods have spin only where it found one. Wavenumbers are with the slab held still, so by the reduced mass the stretch of a bond to one of its atoms is too low, by up to about half where that atom is much the lighter. Reactants and products are each at their lowest found, and apart, from runs that aren't among those timed here. Atoms count as bonded within 1.22 times the sum of their covalent radii plus 0.1 Å, and hollows of different stacking aren't told apart.", "search": "The learned potential PET-MAD began 18 scans and 40 guesses with the bonds half made, and refined the lowest, which it also tried at 24 other places. Another learned potential climbed from 32 copies of the lowest tops. DFT tried 4 of the lowest paths, and a lower one may exist. Moves between sites and conformers are taken to be faster than the step. One calculator jumped between all these structures, which is the likely cause of any warning on its trajectory's energy.", "known_errors": ["Against 15 barriers of small molecules on Ru, Rh, Ir and NiAl, derived from measurements (three are those of functionals that match molecular beams, one of them RPBE), the mean absolute error was 0.41 eV (46% of the mean size) in rev-vdW-DF2, 0.50 (55%) in r²SCAN+rVV10, 0.35 (39%) in optB88-vdW and 0.16 (18%) in RPBE. On average rev-vdW-DF2 put the 7 from the gas 0.56 eV (77%) too low, the 5 splittings on the surface 0.29 eV (31%) too low and the 3 recombinations 0.28 eV (22%) too high. In rev-vdW-DF2, 29 differences between them of over 0.2 eV (0.87 on average) were 58% off, and 86% had the right sign. So rev-vdW-DF2 missed our pass mark (0.2 eV and 25%, with differences under 50% off and 85% right in sign). RPBE met it. Trends between faces are barely tested. No measured case had a halogen, a precursor or a large ligand, or was on Mo or a silicide.", "In all 26 whole reactions that were checked against tabulated enthalpies (of metal halides, carbonyls and RuO₄), all four methods put the way from the gaseous precursor to the film too far uphill, by a mean 1.6 to 1.9 eV a molecule (47% to 57% of the mean size). Their spread doesn't show this error, and how it's shared among the steps is unknown.", "A random 162 steps were searched again on PET-MAD alone, about three times as hard and from another seed. In rev-vdW-DF2 its top was over 0.1 eV lower (about 14% of a typical barrier) in 24, and that much higher in 11. Only 10 of the lower ones were converged saddles that lead to the products, and those were at most 0.5 eV lower.", "As a test of the program alone, VASP made r²SCAN+rVV10 single points on the same structures for 1099 steps of smaller fragments without spin. Its barriers differed from our DFT code's by a mean 0.004 eV (0.6% of their mean size), and by at most 0.03."], "outcome": "The top is a saddle that was converged on DFT's forces, with a negative curvature along its mode. DFT relaxations from its two sides gave the structures before and after it. Those could stop at 0.05 eV/Å, so either may be a shelf and no true minimum.", "top_above_the_reactants_eV": {"rev-vdW-DF2": 0.2, "r²SCAN+rVV10": 0.14, "optB88-vdW": 0.34, "RPBE": 0.31, "range": "0.20 eV, 81% of their mean size (0.20 eV without RPBE)"}, "reaction_energy_eV": {"rev-vdW-DF2": -0.56, "r²SCAN+rVV10": -0.67, "optB88-vdW": -0.4, "RPBE": -0.41, "range": "0.27 eV, 53% of their mean size (0.27 eV without RPBE)", "signs": "agree"}, "rates": {"about": "By transition-state theory, at kT/h over the highest in free energy of the top and the two sides, with no tunnelling, diffusion or count of equivalent paths. Where two fragments meet, a constant is per site, and is to be multiplied by both coverages. The adsorbate's atoms vibrate harmonically on a rigid slab, with imaginary modes and those under 50 cm⁻¹ raised to that, which understates the entropy of what is loosely bound.", "°C": [200, 300, 400], "forward": {"rev-vdW-DF2_zero_point_change_to_the_top_eV": -0.15, "rev-vdW-DF2_prefactor_over_the_top_at_300_°C_per_s": "3.3e+12", "log10_rate_constant_per_s": {"rev-vdW-DF2": [11.9, 12.1, 12.2], "r²SCAN+rVV10": [12.6, 12.7, 12.7], "optB88-vdW": [10.5, 10.9, 11.2], "RPBE": [10.8, 11.1, 11.4], "range": [2.1, 1.8, 1.5], "range_without_RPBE": [2.1, 1.8, 1.5]}}, "backward": {"rev-vdW-DF2_zero_point_change_to_the_top_eV": -0.01, "rev-vdW-DF2_prefactor_over_the_top_at_300_°C_per_s": "3.0e+13", "log10_rate_constant_per_s": {"rev-vdW-DF2": [5.3, 6.8, 7.9], "r²SCAN+rVV10": [4.8, 6.4, 7.5], "optB88-vdW": [5.6, 7.1, 8.1], "RPBE": [5.8, 7.2, 8.2], "range": [1.0, 0.8, 0.7], "range_without_RPBE": [0.8, 0.7, 0.6]}}}, "in_rev-vdW-DF2": {"apart": {"Ru(acac)*": "Ru to 4 Ru; C to 1 Ru (×2); O to 2 Ru", "Ru(CH3C(O)CHC(CH2)O)*": "Ru to 4 Ru; C to 2 Ru; C to 1 Ru (×2); O to 2 Ru", "H*": "H to 3 Ru"}, "along_the_path": {"before": {"eV_against_the_top_on_the_structures_mesh": -0.11, "parting_C2–H5_Å": 1.19, "bonded": "Ru to 5 Ru; C to 1 Ru (×4); H to 1 Ru; O to 1 Ru"}, "top": {"eV_against_the_top_on_the_structures_mesh": 0.0, "parting_C2–H5_Å": 1.49, "bonded": "Ru to 5 Ru; C to 1 Ru (×4); H to 1 Ru; O to 1 Ru"}, "after": {"eV_against_the_top_on_the_structures_mesh": -0.61, "parting_C2–H5_Å": 2.48, "bonded": "Ru to 4 Ru; C to 1 Ru (×3); H to 3 Ru; O to 2 Ru"}}, "at_the_top": {"bonds_to_the_slab_Å": {"Ru1–Ru(s)": [2.32, 2.35, 2.82, 2.86, 2.97], "C2–Ru(s)": [2.28], "H5–Ru(s)": [1.72], "C6–Ru(s)": [2.26], "O7–Ru(s)": [2.04], "C8–Ru(s)": [2.2], "C10–Ru(s)": [2.32]}, "own_bonds_Å": {"C2–C6": 1.45, "C6–O7": 1.35, "C6–C8": 1.48, "C8–C10": 1.44, "C10–C11": 1.51, "Ru1–O15": 1.98, "C10–O15": 1.35}, "bader_charge_e": -0.71, "bader_charges_e": {"Ru1": 0.28, "C2": -0.11, "C6": 0.53, "O7": -1.02, "C8": -0.14, "C10": 0.53, "C11": 0.01, "O15": -1.03}, "work_function_eV": {"clean": 5.2, "with_it": 4.78}, "d_band_centre_of_the_bonded_atoms_when_clean_eV": -1.37, "largest_move_of_a_slab_atom_Å": 0.18, "wavenumbers_cm-1": "853i 54 82 111 133 153 168 180 198 213 273 295 326 337 376 408 446 485 562 577 632 772 855 873 885 982 983 1028 1071 1105 1195 1251 1272 1339 1372 1391 1408 1428 1678 2904 2933 2956 2992 3006 3098", "structure_Å": "Ru1 0.00 0.00 1.42; C2 0.34 -4.07 2.40; H3 0.10 -5.04 2.84; H4 -0.06 -3.20 2.94; H5 -0.75 -4.21 1.40; C6 1.71 -3.95 1.94; O7 2.45 -5.07 1.78; C8 2.51 -2.71 2.03; H9 3.58 -2.95 2.16; C10 2.15 -1.38 2.45; C11 3.26 -0.48 2.95; H12 4.25 -0.80 2.60; H13 3.26 -0.50 4.06; H14 3.08 0.56 2.65; O15 0.92 -1.02 2.85; Ru(s) 1.36 0.90 -0.29; Ru(s) -0.58 -1.45 -0.30; Ru(s) -0.74 2.41 0.08; Ru(s) -2.46 0.33 0.08; Ru(s) 2.12 -1.64 0.14; Ru(s) 0.35 -3.86 0.14; Ru(s) 2.41 -5.50 -0.21"}}, "notes": ["Whatever has over nine atoms other than H, or touched its own image, is in a wider cell than the rest. Each energy is taken against its own cell's clean slab."], "run_times": ["a search for a fragment's poses with the learned potential PET-MAD (111 atoms): 1,654 s on 16 vCPUs (Intel Xeon).", "a search for a step's saddles with the learned potential PET-MAD (111 atoms): 940 s on 16 vCPUs (AMD EPYC).", "rev-vdW-DF2 search for a saddle and its ends in our DFT code, with the learned potential PET-MAD choosing the steps, 2 runs (111 atoms): 5,031 to 8,784 s each on 16 vCPUs (Intel Xeon).", "rev-vdW-DF2 relaxation of a slab in our DFT code (96 atoms): 107 s on 16 vCPUs (Intel Xeon).", "rev-vdW-DF2 single point on a slab in our DFT code, with a search for lower electronic states, 3 runs (96 to 111 atoms): 45 to 545 s each on 16 vCPUs (AMD EPYC, Intel Xeon).", "r²SCAN+rVV10 single point on a slab in our DFT code, with a search for lower electronic states, 2 runs (96 to 111 atoms): 422 to 513 s each on 16 vCPUs (Intel Xeon).", "optB88-vdW single point on a slab in our DFT code, with a search for lower electronic states, 2 runs (96 to 111 atoms): 58 to 139 s each on 16 vCPUs (AMD EPYC, Intel Xeon).", "RPBE single point on a slab in our DFT code, with a search for lower electronic states, 2 runs (96 to 111 atoms): 39 to 178 s each on 16 vCPUs (AMD EPYC, Intel Xeon).", "searches for saddles and their ends with a learned potential, and not DFT (111 atoms): 28 s on one shared H100.", "rev-vdW-DF2 force constants of an adsorbate by finite differences in our DFT code, 3 runs (111 atoms): 873 to 2,297 s each on 16 vCPUs (AMD EPYC, Intel Xeon)."]}